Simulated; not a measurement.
{"material": "amorphous SiO₂/largely crystalline HfO₂ with an oxide layer of 75% Ac and 25% Sr", "family": "dipole layers between amorphous silica and largely crystalline hafnia", "design": {"dopant": "Ac", "codopant": "Sr", "share": 25}, "added_cations_1e14_per_cm2": {"Ac": 5.44, "Sr": 1.81}, "method": "Learned potentials made this structure. NEP89 quenched the two films, and PET-MAD relaxed them, and then, with every mass set to 25 u, melted the middle of the stack at 5000 K, held it at 3200 K for 4.5 ps, cooled it to 1400 K in 9 ps and then to 100 K, and relaxed it. r²SCAN at 500 eV (PAW, Γ point, dipole correction) then relaxed it for up to 12 steps, towards 0.12 eV/Å. Atoms tagged 0 stayed where the potentials put them, and those tagged 2 moved as one body. The undoped stacks' and crystalline oxides' values were calculated beforehand in the DFT code, with the same PAW files. A threshold shift is the vacuum step of a blank, which is the same stack with a layer of HfO₂, less this stack's.", "check_against_measurements": "This method missed its check: for six elements, differences between mean shifts were 0.32 V off, where 0.25 was allowed and predicting no change gives 0.44. That supports a large change's direction, and not its size. The other quantities are unchecked. No measured shift was compared for Ac. Measured with Sr alone, in other stacks: the most negative of five caps of unknown dose (Kirsch et al., Applied Physics Letters, 2008), whose shifts were 0.25 to 0.6 V in size (Sivasubramani et al., VLSI Symposium 2007).", "limits": "There is no silicon channel, gate metal or fixed charge, and the layer was put at the interface by hand. The potentials have no explicit long-range electrostatics. PET-MAD's energies favour large dipoles more than r²SCAN's do, so it probably exaggerates differences between layers. The slab's free faces can set its gap. The melt's height is fixed by an assumed volume for each oxide, which the added thickness mostly repeats.", "note": "This is one small glass. Its step scatters from glass to glass by 0.6 to 1.2 V, depending on the layer, so only the mean of many is a prediction. A state's shares are as the DFT code divides it among the atoms, and another division would give other shares.", "zero_of_the_shifts": "The blank only adds HfO₂ to HfO₂, which should shift nothing, yet its vacuum step lies 0.26 ± 0.05 V from that of the stack with no layer, for an unknown cause. So the zero of these shifts is unsure by about that much, and those from the blank were mostly more negative than the measured ones.", "threshold_shift_of_all_cells_V": {"mean": -0.721, "standard_error": 0.079, "cells": 128, "mean_from_the_stack_with_no_layer": -0.456}, "r2SCAN": {"vacuum_step_hafnia_less_silica_eV": -0.526, "slab_gap_eV": 4.21, "highest_filled_state_shares": {"Si": 0.0, "O": 0.95, "Hf": 0.04, "Ac": 0.0, "Sr": 0.0}, "lowest_empty_state_shares": {"Si": 0.05, "O": 0.53, "Hf": 0.29, "Ac": 0.1, "Sr": 0.02}, "threshold_shift_V": -1.306, "largest_force_left_eV_per_angstrom": 0.074, "dopants": {"Ac": {"effective_coordination_number": 5.77, "oxygen_bond_angstrom": 2.533, "share_of_its_oxygens_on_Si": 0.59, "share_of_its_oxygens_on_Hf": 0.44}, "Sr": {"effective_coordination_number": 5.46, "oxygen_bond_angstrom": 2.61, "share_of_its_oxygens_on_Si": 0.44, "share_of_its_oxygens_on_Hf": 0.44}}, "Si_O_Si_bridges": 39, "oxygens_on_one_Si": 18, "O_O_bonds": 0}, "structure_from_the_learned_potentials": {"cell_angstrom": [10.5, 10.5, 30.0], "elements": "Si O O O O Si O Si O O O O O O O O Si O O O O Si Si O Si Si Si Si O O O O O O O O O Si O O O Si Si O O O Si O Si Si Si Si O O Si O O O O O O O Si Si O O Si Si O Si O O Hf O O O Hf O O Hf O Hf Hf Hf O O O Hf Hf Hf O O O O O O O O O O O Hf O Hf Hf O O O Hf Hf O Hf O Hf O O O O O Hf Hf O O O O O Hf O O O O Hf Hf O Hf O O O O O O O Hf Hf Ac O O O O Ac Ac O Sr O Sr Ac O O O O O Ac Ac", "tags": "1111100110011010000000000111011101111111110010011001101101101011000000012121111111212112121212121221222211211111112122222122211122122111222212221111111111111111111", "positions_angstrom": [[2.777, 0.518, 11.145], [6.519, 8.085, 15.94], [9.031, 1.448, 11.615], [2.858, 7.57, 12.795], [4.119, 10.224, 10.654], [8.188, 0.898, 6.954], [1.486, 5.811, 5.306], [4.152, 3.037, 11.563], [3.021, 4.233, 11.702], [5.612, 6.841, 7.302], [10.018, 4.666, 8.565], [8.23, 3.397, 10.186], [9.089, 4.207, 13.886], [2.063, 1.444, 7.925], [8.701, 9.384, 10.559], [3.98, 1.221, 5.977], [5.26, 0.381, 6.548], [0.76, 6.857, 7.621], [5.217, 0.581, 8.148], [10.128, 4.132, 6.058], [8.543, 2.496, 7.281], [6.962, 6.324, 8.1], [1.515, 7.2, 6.215], [6.756, 0.891, 6.142], [4.861, 9.972, 9.256], [3.366, 7.101, 14.217], [9.599, 2.536, 10.526], [8.703, 4.548, 17.247], [9.312, 0.175, 5.98], [5.489, 3.528, 10.727], [0.944, 5.433, 12.603], [4.993, 7.111, 14.16], [3.102, 7.544, 6.428], [9.83, 9.734, 12.796], [4.643, 2.317, 12.919], [3.185, 2.019, 10.699], [6.261, 9.409, 9.856], [1.432, 8.5, 15.742], [1.551, 10.466, 10.193], [10.253, 1.655, 9.308], [6.668, 5.497, 9.488], [8.268, 5.443, 13.261], [1.259, 4.335, 6.019], [4.125, 8.691, 8.563], [1.436, 5.612, 10.0], [7.865, 5.227, 7.235], [2.407, 1.551, 6.295], [7.341, 10.324, 12.854], [1.461, 4.603, 11.352], [0.943, 5.465, 8.442], [9.067, 4.085, 7.314], [7.727, 9.178, 9.256], [7.343, 6.06, 14.518], [0.387, 9.993, 7.844], [8.673, 10.374, 11.896], [7.724, 3.359, 16.823], [1.448, 0.438, 5.599], [7.253, 4.936, 12.071], [9.044, 6.79, 12.803], [7.754, 7.709, 8.533], [0.378, 3.374, 11.115], [8.077, 10.421, 8.299], [6.913, 4.327, 10.609], [6.044, 6.644, 15.336], [0.643, 8.482, 5.662], [5.111, 9.277, 6.223], [0.287, 9.986, 6.221], [4.492, 8.036, 7.106], [2.027, 2.975, 5.561], [0.948, 0.635, 8.846], [1.867, 4.512, 7.522], [2.789, 5.813, 14.997], [8.49, 9.857, 23.156], [0.91, 0.936, 18.787], [4.609, 9.85, 24.642], [8.858, 1.255, 18.772], [10.066, 1.131, 20.491], [1.233, 7.247, 16.797], [2.306, 3.215, 17.091], [4.885, 4.59, 20.627], [8.974, 4.232, 18.886], [4.765, 8.052, 20.515], [0.655, 1.096, 24.253], [2.158, 9.819, 19.456], [7.375, 1.108, 22.873], [8.96, 6.347, 20.905], [1.087, 9.861, 16.528], [5.906, 1.103, 24.267], [7.3, 6.421, 19.368], [3.247, 6.341, 23.162], [10.268, 2.09, 15.693], [1.8, 9.843, 24.681], [5.854, 9.831, 20.2], [4.609, 6.345, 24.644], [3.517, 2.843, 20.977], [1.802, 6.34, 24.681], [5.99, 1.581, 18.614], [7.054, 6.357, 24.695], [1.804, 2.842, 24.68], [3.589, 6.301, 20.937], [4.659, 4.601, 22.679], [0.657, 8.094, 24.258], [4.655, 1.098, 22.681], [0.656, 4.593, 24.256], [2.402, 2.752, 19.02], [10.186, 4.93, 16.694], [4.612, 2.853, 24.636], [8.782, 2.828, 20.995], [10.294, 6.75, 18.05], [9.845, 8.424, 20.626], [3.806, 4.286, 18.907], [7.415, 2.782, 19.342], [5.817, 7.534, 18.711], [10.113, 4.509, 20.584], [9.902, 1.108, 22.669], [0.808, 2.919, 20.363], [9.906, 8.102, 22.674], [4.659, 8.093, 22.684], [9.859, 9.857, 24.627], [5.906, 4.603, 24.269], [8.492, 6.357, 23.162], [6.092, 2.752, 20.875], [7.377, 8.105, 22.876], [7.055, 2.854, 24.689], [7.052, 9.854, 24.686], [0.739, 9.987, 20.918], [4.891, 1.084, 20.523], [8.71, 9.99, 20.983], [2.128, 1.093, 22.865], [9.861, 6.351, 24.635], [0.72, 8.271, 19.135], [8.49, 2.858, 23.158], [3.245, 9.844, 23.163], [3.442, 9.82, 21.055], [10.202, 0.759, 17.062], [6.111, 6.399, 20.969], [9.904, 4.605, 22.673], [2.133, 8.092, 22.872], [7.377, 4.61, 22.878], [2.129, 4.593, 22.867], [6.419, 4.586, 19.108], [9.863, 2.853, 24.629], [5.908, 8.1, 24.271], [3.245, 2.845, 23.158], [6.629, 9.851, 17.733], [0.736, 5.586, 19.31], [0.446, 8.117, 14.539], [3.453, 8.401, 18.887], [8.217, 6.104, 17.406], [4.841, 0.017, 13.649], [0.719, 7.834, 12.036], [5.364, 5.586, 16.324], [5.084, 3.021, 16.734], [8.658, 10.25, 16.321], [8.066, 2.068, 14.619], [1.001, 4.089, 14.912], [3.018, 8.406, 15.289], [3.438, 0.999, 19.032], [8.728, 7.968, 18.927], [2.576, 0.168, 12.669], [5.769, 0.874, 15.583], [8.527, 8.555, 14.51], [3.461, 6.308, 17.644]]}, "structure_after_r2SCAN": {"cell_angstrom": [10.5, 10.5, 30.0], "elements": "Si O O O O Si O Si O O O O O O O O Si O O O O Si Si O Si Si Si Si O O O O O O O O O Si O O O Si Si O O O Si O Si Si Si Si O O Si O O O O O O O Si Si O O Si Si O Si O O Hf O O O Hf O O Hf O Hf Hf Hf O O O Hf Hf Hf O O O O O O O O O O O Hf O Hf Hf O O O Hf Hf O Hf O Hf O O O O O Hf Hf O O O O O Hf O O O O Hf Hf O Hf O O O O O O O Hf Hf Ac O O O O Ac Ac O Sr O Sr Ac O O O O O Ac Ac", "tags": "1111100110011010000000000111011101111111110010011001101101101011000000012121111111212112121212121221222211211111112122222122211122122111222212221111111111111111111", "positions_angstrom": [[2.799, 0.57, 11.142], [6.492, 8.331, 15.606], [8.99, 1.541, 11.546], [2.939, 7.636, 12.536], [4.128, 10.262, 10.638], [8.188, 0.898, 6.954], [1.486, 5.811, 5.306], [4.169, 3.058, 11.53], [3.036, 4.255, 11.663], [5.612, 6.841, 7.302], [10.018, 4.666, 8.565], [8.241, 3.462, 10.103], [9.136, 4.314, 13.708], [2.063, 1.444, 7.925], [8.73, 9.419, 10.515], [3.98, 1.221, 5.977], [5.26, 0.381, 6.548], [0.76, 6.857, 7.621], [5.217, 0.581, 8.148], [10.128, 4.132, 6.058], [8.543, 2.496, 7.281], [6.962, 6.324, 8.1], [1.515, 7.2, 6.215], [6.756, 0.891, 6.142], [4.861, 9.972, 9.256], [3.458, 7.19, 13.956], [9.61, 2.606, 10.474], [8.79, 4.833, 16.992], [9.312, 0.175, 5.98], [5.504, 3.522, 10.673], [0.985, 5.533, 12.517], [5.084, 7.15, 13.844], [3.102, 7.544, 6.428], [9.923, 9.894, 12.675], [4.655, 2.364, 12.886], [3.2, 2.055, 10.64], [6.258, 9.396, 9.835], [1.621, 8.765, 15.475], [1.578, 10.478, 10.178], [10.268, 1.68, 9.279], [6.628, 5.508, 9.456], [8.326, 5.558, 13.106], [1.259, 4.335, 6.019], [4.125, 8.691, 8.563], [1.487, 5.651, 9.949], [7.865, 5.227, 7.235], [2.407, 1.551, 6.295], [7.387, 10.362, 12.788], [1.492, 4.661, 11.306], [0.943, 5.465, 8.442], [9.067, 4.085, 7.314], [7.728, 9.177, 9.257], [7.452, 6.215, 14.379], [0.387, 9.993, 7.844], [8.701, 10.452, 11.829], [7.784, 3.647, 16.607], [1.448, 0.438, 5.599], [7.24, 5.003, 12.001], [9.092, 6.881, 12.578], [7.754, 7.709, 8.533], [0.396, 3.439, 11.049], [8.077, 10.421, 8.299], [6.906, 4.347, 10.57], [6.103, 6.827, 15.091], [0.643, 8.482, 5.662], [5.111, 9.277, 6.223], [0.287, 9.986, 6.221], [4.492, 8.036, 7.106], [2.027, 2.975, 5.561], [0.948, 0.635, 8.846], [1.867, 4.512, 7.522], [2.884, 5.963, 14.824], [8.584, 10.163, 22.89], [1.027, 1.248, 18.552], [4.703, 10.156, 24.376], [8.966, 1.512, 18.53], [10.169, 1.442, 20.23], [1.345, 7.56, 16.565], [2.415, 3.462, 16.865], [5.002, 4.868, 20.37], [9.111, 4.465, 18.604], [4.822, 8.348, 20.244], [0.749, 1.402, 23.987], [2.25, 10.111, 19.192], [7.468, 1.414, 22.607], [9.014, 6.642, 20.668], [1.381, 10.169, 16.238], [6.0, 1.409, 24.001], [7.363, 6.743, 19.135], [3.341, 6.647, 22.896], [10.271, 2.236, 15.524], [1.894, 10.149, 24.414], [5.938, 10.112, 20.004], [4.703, 6.651, 24.378], [3.604, 3.121, 20.737], [1.895, 6.646, 24.415], [6.084, 1.858, 18.401], [7.148, 6.663, 24.428], [1.898, 3.148, 24.414], [3.657, 6.581, 20.677], [4.753, 4.906, 22.413], [0.751, 8.4, 23.992], [4.749, 1.404, 22.415], [0.75, 4.899, 23.99], [2.5, 3.012, 18.788], [10.252, 5.256, 16.41], [4.706, 3.158, 24.37], [8.877, 3.135, 20.738], [10.345, 7.102, 17.746], [9.914, 8.743, 20.348], [3.94, 4.511, 18.666], [7.524, 3.06, 19.075], [5.884, 7.846, 18.467], [10.192, 4.829, 20.302], [9.996, 1.414, 22.403], [0.896, 3.248, 20.1], [10.0, 8.408, 22.408], [4.753, 8.399, 22.418], [9.953, 10.163, 24.361], [6.0, 4.909, 24.003], [8.586, 6.662, 22.896], [6.196, 3.044, 20.636], [7.471, 8.411, 22.61], [7.149, 3.16, 24.423], [7.146, 10.16, 24.42], [0.83, 10.286, 20.669], [5.001, 1.378, 20.255], [8.801, 10.302, 20.737], [2.222, 1.399, 22.599], [9.954, 6.657, 24.369], [0.711, 8.695, 18.787], [8.584, 3.163, 22.892], [3.339, 10.15, 22.897], [3.516, 10.11, 20.8], [10.341, 0.901, 16.855], [6.176, 6.711, 20.732], [9.998, 4.911, 22.407], [2.226, 8.398, 22.606], [7.471, 4.916, 22.612], [2.222, 4.899, 22.601], [6.56, 4.881, 18.913], [9.956, 3.159, 24.363], [6.002, 8.406, 24.005], [3.339, 3.151, 22.892], [6.752, 10.11, 17.513], [0.767, 5.987, 19.053], [0.636, 8.346, 14.295], [3.498, 8.668, 18.641], [8.296, 6.389, 17.196], [4.907, -0.011, 13.664], [0.773, 7.975, 11.828], [5.452, 5.806, 16.13], [5.15, 3.25, 16.485], [8.872, 10.267, 16.199], [8.096, 2.199, 14.437], [1.096, 4.192, 14.718], [3.206, 8.556, 15.022], [3.543, 1.276, 18.771], [8.76, 8.281, 18.692], [2.597, 0.251, 12.661], [5.943, 1.067, 15.476], [8.672, 8.618, 14.376], [3.503, 6.527, 17.399]]}, "run_times": ["melt and quench of 2 cells with the learned potential PET-MAD, 64 runs (163 atoms): 2,123 to 6,211 s each on 4 vCPUs (AMD EPYC, Intel Xeon).", "r²SCAN relaxation, 128 runs (163 atoms): 343 to 2,501 s each on 16 vCPUs (AMD EPYC, Intel Xeon).", "HSE06 single point, 4 runs (163 atoms): 776 to 2,224 s each on 16 vCPUs (AMD EPYC, Intel Xeon)."]}